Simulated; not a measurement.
{"subject": "MgZnO₂ with H on 3.12% of the O sites (1.3×10²¹ cm⁻³)", "series": ["Dopants on 3.12% of the O sites of MgZnO₂ (1.3×10²¹ cm⁻³)", "H on O in MgZnO₂"], "host": {"name": "MgZnO₂", "space_group": "Pmc2_1", "conventional_vectors_ang": {"a": [-3.265, 0.0, 0.0], "b": [0.0, 5.614, 0.0], "c": [0.0, 0.0, -5.153]}, "about": "Its lattice was relaxed beforehand in our DFT code, with r²SCAN. It's an ordered model of an alloy whose real crystals are usually disordered.", "conduction_edge_at": "Γ", "valence_edge_at": "Γ"}, "cell": {"about": "One neutral dopant in a periodic cell with the undoped lattice, so the dopants form an ordered array, all of them substitutional, with no pairs, clusters or compensating defects. It doesn't show whether so much can be dissolved, or how much of it would be active in a real sample. In particular, one neutral dopant can't form a negative DX centre by taking another's electron.", "formula": "Mg16Zn16O31H", "nearest_dopants_apart_ang": 10.0, "vectors_ang": [[6.529, 5.614, 5.153], [-6.529, -5.614, 5.153], [6.529, -5.614, -5.153]]}, "structure": {"method": "r²SCAN in VASP 6.6.1 (our patched build), on a k-mesh of 3×3×3, through Γ, with our own optimiser. PBEsol first relaxed 12 starts with no symmetry in a cell of 64 atoms: the dopant on each of the 2 distinct sites, and on the best one or two, with its neighbours moved out or in, with a bond broken in either of two ways, and shaken. r²SCAN then relaxed the lowest few there, each with the symmetry that it nearly had, and the best once more with no symmetry and a bond stretched. A form with less symmetry is taken only if it's lower by about 0.03 eV. In r²SCAN, a dopant whose valence differs from the replaced atom's began with a moment, and unless one is given lost it, or was lower without it. A hybrid's own relaxation, which wasn't run, might trap a carrier that this leaves free.", "site": "O 2a, beside 2 Mg and 2 Zn", "point_group": "m", "keeps_the_site's_symmetry": true, "dopant's_move_ang": 0.16, "bonds_ang": ["Zn 1.933", "Zn 1.933", "Mg 2.218", "Mg 2.293"], "the_replaced_atom's_bonds_ang": ["Mg 1.967", "Mg 1.973", "Zn 1.983", "Zn 1.983"], "atoms_near_the_dopant_ang": ["H 0.000 0.000 0.000", "Zn 1.654 0.834 -0.551", "Zn -1.654 0.834 -0.551", "Mg 0.000 -2.138 -0.589", "Mg 0.000 -0.087 2.291", "O 1.606 0.790 -2.512", "O -1.606 0.790 -2.512", "O 1.617 2.677 0.053", "O -1.617 2.677 0.053", "O 0.000 -1.948 -2.515", "Mg 0.000 -0.104 -3.187", "O -1.652 0.817 2.617", "O 1.652 0.817 2.617", "O 3.221 -0.146 0.072", "O -3.221 -0.146 0.072", "O 0.000 -1.980 2.620", "O 1.634 -2.907 0.058", "O -1.634 -2.907 0.058", "Mg 0.000 3.618 -0.529", "Zn -1.635 2.712 2.051", "Zn 1.635 2.712 2.051", "Mg -3.277 -0.105 2.046", "Mg 3.277 -0.105 2.046", "Mg 3.268 -2.016 -0.535", "Mg -3.268 -2.016 -0.535", "Zn -1.653 -2.937 2.054", "Zn 1.653 -2.937 2.054"], "other_forms": [{"energy_over_it_eV": 0.05, "site": "O 2b, beside 2 Mg and 2 Zn", "point_group": "m", "keeps_the_site's_symmetry": true, "dopant's_move_ang": 0.14, "bonds_ang": ["Zn 1.899", "Zn 2.044", "Mg 2.150", "Mg 2.150"]}], "notes": ["Another site or form lies close, and the other methods might prefer it."]}, "lattice_strain": {"method": "r²SCAN in VASP 6.6.1 (our patched build): the doped cell's stress, less the undoped cell's and corrected for the plane waves' cutoff and the forces left on its atoms, over the host's stiffness. This is the strain that would free the cell, to first order, averaged over the dopant's orientations. It includes the free carriers' own effect. The bands below are at the undoped lattice, and the gap's further change is the undoped host's under this strain, in r²SCAN.", "known_error": "Against measured lattices, for 17 dopants in Si, Ge, diamond, GaAs, GaSb and two oxides, the median error in the strain over the dopants' density was 0.25 Å³, or 9%, with every sign right, which passed our check. In those oxides, Nb's in SrTiO₃ was 1% too large, and Sn's in In₂O₃ 37% too small. It has no layered host.", "mean_linear_strain_percent": 0.236, "by_axis_percent": {"along a": 0.178, "along b": 0.283, "along c": 0.246}, "linear_strain_over_the_dopants'_density_ang3": 1.78, "gap's_further_change_eV": -0.024}, "bands": {"method": "Each method is a self-consistent run in VASP 6.6.1 (our patched build) on the structure above, with a Gaussian smearing of 0.08 eV and no spin–orbit coupling. Our own script unfolds its orbitals by projecting them on the host's Bloch states. A doped cell's band edge is where most of the weight of the host's edge state has gone, so the dopant's own states may lie in the gap beyond it. Where the dopant splits degenerate states, an edge or valley is the mean of those that fold onto one k-point of the cell. Changes are from the same cell with no dopant, and an edge's own shift is against the mean potential at the cores of the host's atoms beyond the dopant's neighbours. A share on an atom is that of the weight within all the atoms' spheres. Carriers count as free where over half of their orbital (or 35%, if that gives a whole number of them) lies on the host's few states nearest the edge, or nearly all on its nearest dozen, and the edge itself holds some. Two filled orbitals that share one such state evenly count as one. The plane waves reach 430 eV, with the PAW files H_GW, Mg_GW, O_GW and Zn_GW. The undoped host's Fermi surface for that many carriers comes from fine k-meshes of its primitive cell, in the same method, at 0 K, and gives the rigid bands' values. The unfolded band's shift and slope at one pair of k-points then give the values with the dopant, and those with the same carriers in a uniform background in its place. Those points lie away from the array's Bragg planes, on HSE06's surface for the nearest of 0.5, 1, 2 or 3 carriers in the cell. An ordered array also slows an orbital just by mixing in the host's states that it folds nearby, as a random alloy wouldn't. So the slope is divided by that which the same mixture of up to 14 of the nearest would have in the rigid bands. The Fermi level and the edges keep the array's repulsion between those states, except among nearly level ones, whose mean is taken. The optical mass is ne²/ε₀ωp², with ωp unscreened, so a measured plasma edge lies lower by about √ε∞. It has no enhancement by phonons. None of these functionals has the carriers' dynamical screening, which narrows a real doped crystal's gap, and only the hybrid has part of their exchange. The absorption edge is the lowest vertical transition that the carriers don't block, whether or not it's allowed, with no excitons or band tails. The band that holds no carriers is taken to shift as its edge does. The array folds host states near the conduction edge onto each other, and the dopant's self-consistent potential mixes them. The scattering potential is the root-mean-square matrix element between those that first become nearly level, about 1.26 eV from the edge and 0.74 Å⁻¹ apart, times the cell's volume. Where a second band is nearly level at the same wavevector, the mean includes the element with it too, which may be zero by symmetry. In the Born approximation the rate of scattering between them goes as its square. It isn't a mobility, and says nothing of scattering between other states. It's left out where the dopant mixes them strongly with further levels.", "known_error": "The masses missed our check against measured plasma energies: for 10 pairs of host and dopant, HSE06's median error was 32%, and the meta-GGAs' 19 to 34%. In HSE06, Mo in In₂O₃ got no mass, and counts as a miss. P in Ge was within 1%, Sn in In₂O₃ about 10% too light, C in GaAs 45% too heavy, and Nb in SrTiO₃ 65% too light. Two labs' masses for Al in ZnO themselves differ by a factor of 1.8. The rise of the absorption edge, or of the Fermi level over the valence edge, missed our check: for 10 donors in oxides and GaN, HSE06's was always above the measured one, by a median of 0.24 eV, or 82%, and the meta-GGAs' by 0.23 to 0.29 eV. It had the right order in 39 of the 41 pairs of one lab's samples that differ by over 0.05 eV. The gap's narrowing by carriers missed our check: for Si in β-Ga₂O₃ and Zn in GaAs, HSE06 gave only about 12% of that inferred from measurements, and the meta-GGAs about 5%. In our tests on F in ZnO and Al in Si, a cutoff of 620 eV with finer grids moved the meta-GGAs' change of gap, Fermi level and mass by at most 1%. For Al in 54 atoms of Si, a finer k-mesh moved HSE06's by 3%, 1% and under 1%. The array's shape matters. For 147 dopants in two shapes of cell, scaled to one concentration, r²SCAN's change of gap differed by a median of 0.012 eV (28% of it), and for one in ten by over 0.04 eV, or more than its own size. Between two shapes of cell, for 120 donors and acceptors in r²SCAN, the dopant's effect on the Fermi level differed by a median of 0.006 eV (2% of its depth), and for one in ten by over 0.04 eV (9%). Its effect on the mass differed by under 4% of the mass for nine in ten.", "HSE06, a screened hybrid": {"k_mesh": "2×2×2, shifted off Γ", "spin": "It was run without spin.", "outcome": "Each dopant gives 1 free electron to the host's conduction band, or 1.3×10²¹ cm⁻³.", "undoped_gap_eV": 3.844, "gap_change_eV": 0.103, "conduction_edge": {"shift_eV": 0.043, "weight_kept_percent": 95, "on_the_dopant_percent": 2.7}, "valence_edge": {"shift_eV": -0.06, "weight_kept_percent": 88, "on_the_dopant_percent": 0.0}, "free_electrons": {"with_the_dopant": {"fermi_level_above_the_conduction_edge_eV": 0.822, "fermi_level_above_the_valence_edge_eV": 4.769, "absorption_edge's_rise_eV": 0.938, "optical_mass_in_electron_masses": 0.593, "unscreened_plasma_energy_eV": 1.75}, "undoped_in_a_uniform_background": {"gap_change_eV": -0.164, "fermi_level_above_the_conduction_edge_eV": 1.144, "absorption_edge's_rise_eV": 0.993, "optical_mass_in_electron_masses": 0.473, "unscreened_plasma_energy_eV": 1.96}, "undoped_with_rigid_bands": {"fermi_level_above_the_conduction_edge_eV": 1.103, "absorption_edge's_rise_eV": 1.116, "optical_mass_in_electron_masses": 0.488, "optical_mass_by_axis": {"along a": 0.479, "along b": 0.496, "along c": 0.488}, "unscreened_plasma_energy_eV": 1.93, "states_at_the_fermi_level_per_eV_cm3": 2.2e+21}}, "band_at_the_fermi_surface": {"slope_over_the_undoped_band's": 0.82, "with_only_the_seven_nearest_put_down_to_the_array": 0.82, "with_the_array's_own_slowing": 0.72, "weight_kept_percent": 78, "on_the_dopant_percent": 0.9, "mostly_in_its_shell": "s", "on_the_replaced_atom_when_undoped_percent": 2.0}, "scattering_potential_for_electrons_eV_ang3": 190.0, "notes": ["The dopant's effect on the Fermi level's depth is uncertain, as another method's note shows."]}, "r²SCAN, a meta-GGA": {"k_mesh": "3×3×3, through Γ", "spin": "It was run without spin.", "outcome": "Each dopant gives 1 free electron to the host's conduction band, or 1.3×10²¹ cm⁻³.", "undoped_gap_eV": 2.658, "gap_change_eV": 0.228, "conduction_edge": {"shift_eV": 0.174, "weight_kept_percent": 95, "on_the_dopant_percent": 2.9}, "valence_edge": {"shift_eV": -0.054, "weight_kept_percent": 87, "on_the_dopant_percent": 0.0}, "free_electrons": {"with_the_dopant": {"fermi_level_above_the_conduction_edge_eV": 0.778, "fermi_level_above_the_valence_edge_eV": 3.664, "absorption_edge's_rise_eV": 1.016, "optical_mass_in_electron_masses": 0.637, "unscreened_plasma_energy_eV": 1.69}, "undoped_in_a_uniform_background": {"gap_change_eV": -0.03, "fermi_level_above_the_conduction_edge_eV": 1.101, "absorption_edge's_rise_eV": 1.082, "optical_mass_in_electron_masses": 0.504, "unscreened_plasma_energy_eV": 1.9}, "undoped_with_rigid_bands": {"fermi_level_above_the_conduction_edge_eV": 1.096, "absorption_edge's_rise_eV": 1.106, "optical_mass_in_electron_masses": 0.505, "optical_mass_by_axis": {"along a": 0.496, "along b": 0.516, "along c": 0.505}, "unscreened_plasma_energy_eV": 1.9, "states_at_the_fermi_level_per_eV_cm3": 2.3e+21}, "rigid_bands'_change_with_spin_orbit_coupling": {"fermi_level's_depth_eV": 0.0, "optical_mass_percent": 0}}, "band_at_the_fermi_surface": {"slope_over_the_undoped_band's": 0.79, "with_only_the_seven_nearest_put_down_to_the_array": 0.79, "with_the_array's_own_slowing": 0.69, "weight_kept_percent": 77, "on_the_dopant_percent": 0.9, "mostly_in_its_shell": "s", "on_the_replaced_atom_when_undoped_percent": 2.1}, "scattering_potential_for_electrons_eV_ang3": 180.0, "notes": ["The dopant's effect on the Fermi level's depth is uncertain. Against the uniform background it's -0.32 eV by the sampled k-points, but -0.28 eV by the two cells' own k-meshes, of a depth of 0.78 eV."]}, "TASK, a meta-GGA made for band gaps": {"k_mesh": "3×3×3, through Γ", "spin": "It was run without spin.", "outcome": "Each dopant gives 1 free electron to the host's conduction band, or 1.3×10²¹ cm⁻³.", "undoped_gap_eV": 3.779, "gap_change_eV": 0.14, "conduction_edge": {"shift_eV": 0.091, "weight_kept_percent": 96, "on_the_dopant_percent": 2.3}, "valence_edge": {"shift_eV": -0.049, "weight_kept_percent": 87, "on_the_dopant_percent": 0.0}, "free_electrons": {"with_the_dopant": {"fermi_level_above_the_conduction_edge_eV": 0.665, "fermi_level_above_the_valence_edge_eV": 4.584, "absorption_edge's_rise_eV": 0.813, "optical_mass_in_electron_masses": 0.712, "unscreened_plasma_energy_eV": 1.6}, "undoped_in_a_uniform_background": {"gap_change_eV": -0.095, "fermi_level_above_the_conduction_edge_eV": 1.032, "absorption_edge's_rise_eV": 0.945, "optical_mass_in_electron_masses": 0.511, "unscreened_plasma_energy_eV": 1.89}, "undoped_with_rigid_bands": {"fermi_level_above_the_conduction_edge_eV": 1.021, "absorption_edge's_rise_eV": 1.029, "optical_mass_in_electron_masses": 0.515, "optical_mass_by_axis": {"along a": 0.502, "along b": 0.531, "along c": 0.513}, "unscreened_plasma_energy_eV": 1.88, "states_at_the_fermi_level_per_eV_cm3": 2.3e+21}}, "band_at_the_fermi_surface": {"slope_over_the_undoped_band's": 0.72, "with_only_the_seven_nearest_put_down_to_the_array": 0.72, "with_the_array's_own_slowing": 0.61, "weight_kept_percent": 69, "on_the_dopant_percent": 0.9, "mostly_in_its_shell": "p", "on_the_replaced_atom_when_undoped_percent": 2.1}, "scattering_potential_for_electrons_eV_ang3": 200.0, "notes": ["The dopant's effect on the Fermi level's depth is uncertain. Against the uniform background it's -0.37 eV by the sampled k-points, but -0.29 eV by the two cells' own k-meshes, of a depth of 0.67 eV.", "The mass with the dopant is rough, and may change much with the cell, since the band keeps only 69% of its weight at the sampled k-points."]}, "LAK, a meta-GGA made for gaps and bonding": {"k_mesh": "3×3×3, through Γ", "spin": "It was run without spin.", "outcome": "Each dopant gives 1 free electron to the host's conduction band, or 1.3×10²¹ cm⁻³.", "undoped_gap_eV": 2.852, "gap_change_eV": 0.232, "conduction_edge": {"shift_eV": 0.179, "weight_kept_percent": 95, "on_the_dopant_percent": 2.7}, "valence_edge": {"shift_eV": -0.053, "weight_kept_percent": 87, "on_the_dopant_percent": 0.0}, "free_electrons": {"with_the_dopant": {"fermi_level_above_the_conduction_edge_eV": 0.773, "fermi_level_above_the_valence_edge_eV": 3.857, "absorption_edge's_rise_eV": 1.013, "optical_mass_in_electron_masses": 0.639, "unscreened_plasma_energy_eV": 1.69}, "undoped_in_a_uniform_background": {"gap_change_eV": -0.011, "fermi_level_above_the_conduction_edge_eV": 1.086, "absorption_edge's_rise_eV": 1.083, "optical_mass_in_electron_masses": 0.504, "unscreened_plasma_energy_eV": 1.9}, "undoped_with_rigid_bands": {"fermi_level_above_the_conduction_edge_eV": 1.084, "absorption_edge's_rise_eV": 1.092, "optical_mass_in_electron_masses": 0.505, "optical_mass_by_axis": {"along a": 0.496, "along b": 0.513, "along c": 0.505}, "unscreened_plasma_energy_eV": 1.9, "states_at_the_fermi_level_per_eV_cm3": 2.3e+21}}, "band_at_the_fermi_surface": {"slope_over_the_undoped_band's": 0.79, "with_only_the_seven_nearest_put_down_to_the_array": 0.78, "with_the_array's_own_slowing": 0.69, "weight_kept_percent": 77, "on_the_dopant_percent": 0.9, "mostly_in_its_shell": "s", "on_the_replaced_atom_when_undoped_percent": 2.0}, "scattering_potential_for_electrons_eV_ang3": 180.0, "notes": ["The dopant's effect on the Fermi level's depth is uncertain. Against the uniform background it's -0.31 eV by the sampled k-points, but -0.27 eV by the two cells' own k-meshes, of a depth of 0.77 eV."]}, "agreement": "The methods agree on the number of free carriers. At the undoped lattice the gap widens in HSE06, r²SCAN, TASK and LAK. Against the rigid bands', the optical mass rises in HSE06, r²SCAN, TASK and LAK."}, "run_times": ["PBEsol relaxation of a doped cell in VASP, 12 runs (64 atoms): 429 to 971 s each on 8 vCPUs (AMD EPYC, Intel Xeon).", "r²SCAN relaxation of a doped cell in VASP, 3 runs (64 atoms): 1,579 to 2,962 s each on 32 vCPUs (AMD EPYC, Intel Xeon).", "r²SCAN bands of the doped cell in VASP (64 atoms): 520 s on 32 vCPUs (AMD EPYC).", "r²SCAN bands of the undoped cell in VASP (64 atoms): 362 s on 32 vCPUs (Intel Xeon).", "r²SCAN bands of the undoped cell with carriers in a uniform background in VASP (64 atoms): 513 s on 32 vCPUs (Intel Xeon).", "TASK bands of the doped cell in VASP (64 atoms): 698 s on 32 vCPUs (Intel Xeon).", "TASK bands of the undoped cell in VASP (64 atoms): 498 s on 32 vCPUs (AMD EPYC).", "TASK bands of the undoped cell with carriers in a uniform background in VASP (64 atoms): 613 s on 32 vCPUs (AMD EPYC).", "LAK bands of the doped cell in VASP (64 atoms): 536 s on 32 vCPUs (Intel Xeon).", "LAK bands of the undoped cell in VASP (64 atoms): 369 s on 32 vCPUs (AMD EPYC).", "LAK bands of the undoped cell with carriers in a uniform background in VASP (64 atoms): 473 s on 32 vCPUs (AMD EPYC).", "HSE06 bands of the doped cell in VASP (64 atoms): 1,886 s on 32 vCPUs (AMD EPYC).", "HSE06 bands of the undoped cell in VASP (64 atoms): 3,772 s on 32 vCPUs (Intel Xeon).", "HSE06 bands of the undoped cell with carriers in a uniform background in VASP (64 atoms): 2,348 s on 32 vCPUs (AMD EPYC).", "r²SCAN stress of the doped cell in VASP (64 atoms): 1,227 s on 16 vCPUs (AMD EPYC).", "r²SCAN stress of the undoped cell in VASP (64 atoms): 757 s on 16 vCPUs (AMD EPYC)."]}